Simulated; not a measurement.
{"material": "ScGa on GaN(10-10)", "family": "contacts to nitride semiconductors", "design": {"semiconductor": "GaN", "face": "(10-10)", "contact": "ScGa"}, "name": "ScGa on GaN(10-10)", "semiconductor": "GaN", "semiconductor_face": "(10-10)", "contact": "ScGa", "contact_structure": "relaxed from COD 2310243", "contact_space_group": "Cmcm", "spin": "none, so any magnetic order is left out", "terminating_element": null, "segregated_element": null, "method": "Periodic cells of alternating semiconductor and contact, each with two interfaces and its own orientation of the contact, which takes the strain. The learned potential PET-MAD chose each cell's endings and arrangement. Our DFT code then relaxed all but the semiconductor's middle in r²SCAN (PAW, 480 eV). A barrier joins r²SCAN's Fermi level to the bulk's HSE06 band edges through the electrostatic potential in that middle, with spin–orbit coupling in the valence edge. It and the interface energy are means of the cell's two interfaces. The interface energy is against the bulk semiconductor and the strained contact, whose strain energy is the learned potential's, at the chemical potentials given, which are in the middle of any range that is left free, and against the pure element for any added atoms. That with no reservoir has each cell at the potentials that favour it least, of those that the two crystals allow. A relaxation has settled once its forces are under 0.12 eV/Å and the next step promises under 0.03 eV, or once they are under 0.35 eV/Å and two steps have gained under 0.03 eV.", "check_against_measurements": {"summary": "This method failed its comparison with measurements on such contacts. Against published electron barriers of 13 contacts on GaN and AlN, it was 1.16 eV off (root mean square), though studies of n-type and p-type layers differ by more than that among themselves. Within one study, the difference between two contacts was 1.00 eV off, which is worse than the 0.42 eV of predicting none. AlGaN₂, BN, most compounds and interface energies are unchecked. That comparison came before the search was made to favour stoichiometric faces, and a rerun of most of its cases was still worse than predicting none. The calculated gaps of GaN and AlN are 3.15 and 5.61 eV, against a measured 3.43 (Liu et al., MRS Proceedings) and 6.02 (Physical Review B 82, 075208, 2010). So these values are this method's, and aren't known to be a real contact's.", "properties": {}}, "notes": ["with one cell, the barrier is that of the arrangement found, and another search could give a different one", "every interface is clean and at 0 K; the search lets the outer 3 to 4 Å of each crystal mix, which for a reactive metal can take up most or all of the contact, as that may be only 11 Å thick", "the search is short and can miss the lowest arrangement, and the barriers have no image lowering or band bending", "the k-mesh is shifted to leave out the zone's centre, so states at a band's very edge aren't sampled; a negative barrier means that the Fermi level lies in the band, and its size is rough", "VASP supplied the band edges' small steps from the k-mesh to the true extrema, and the spin–orbit shift", "in choosing the cells, any more or less N than a stoichiometric face has was priced at whichever end of the semiconductor's range of chemical potentials favours it least"], "electron_barrier_eV": 0.95, "hole_barrier_eV": 2.21, "hse06_band_gap_eV": 3.15, "interface_energy_J_per_m2": 0.62, "interface_energy_with_no_reservoir_J_per_m2": 0.85, "values_are": "means over the cells", "cells_without_a_result": 0, "barrier_standard_error_eV": 0.27, "barrier_standard_error_is": "from the 0.27 eV by which such a contact's cells usually scatter", "chemical_potentials_against_the_elements_eV": {"Ga": -0.65, "N": -0.65, "Sc": -0.75}, "cells": [{"contact_face": "(001)", "contact_strains_percent": [5.0, 2.1], "area_angstrom2": 66.2, "formula": "Ga84N66Sc21", "electron_barrier_eV": 0.95, "hole_barrier_eV": 2.21, "interface_energy_J_per_m2": 0.62, "rough_electron_barriers_at_the_semiconductors_upper_and_lower_faces_from_the_field_in_its_middle_eV": [1.07, 0.83], "k_mesh": [4, 4, 1], "largest_force_eV_per_angstrom": 0.078, "relaxation_settled": true, "thickest_mixed_layer_angstrom": 0.4, "contact_atoms": 41, "contact_atoms_over_3.6_angstrom_from_the_semiconductors": 22, "structure_from_the_learned_potential": {"lattice_angstrom": [[6.377, 5.194, 0.0], [-6.377, 5.194, 0.0], [-2.173, -2.446, 35.267]], "species": ["Sc", "Ga", "Ga", "Ga", "Sc", "Sc", "Ga", "Ga", "N", "Sc", "Sc", "Sc", "N", "Ga", "Ga", "Ga", "Ga", "N", "N", "N", "N", "N", "N", "N", "Ga", "Ga", "Ga", "Ga", "Ga", "Ga", "Ga", "Ga", "N", "N", "N", "N", "N", "N", "N", "N", "Ga", "Ga", "Ga", "Ga", "Ga", "N", "Ga", "N", "Ga", "N", "Ga", "N", "Ga", "N", "Ga", "N", "Ga", "N", "Ga", "N", "Ga", "N", "Ga", "N", "Ga", "N", "Ga", "N", "Ga", "N", "Ga", "N", "Ga", "N", "Ga", "N", "Ga", "N", "Ga", "N", "Ga", "N", "Ga", "N", "Ga", "N", "Ga", "N", "Ga", "N", "Ga", "N", "Ga", "N", "Ga", "N", "Ga", "N", "Ga", "N", "Ga", "N", "Ga", "N", "Ga", "N", "Ga", "N", "Ga", "Ga", "Ga", "Ga", "N", "N", "N", "N", "N", "Ga", "Ga", "Ga", "N", "N", "N", "Ga", "Ga", "N", "N", "N", "Ga", "Ga", "Ga", "N", "N", "Ga", "N", "Ga", "Ga", "N", "Ga", "N", "Sc", "N", "Sc", "Sc", "Ga", "Ga", "Ga", "Ga", "Ga", "Ga", "Sc", "Sc", "Sc", "Ga", "Ga", "Ga", "Sc", "Sc", "Sc", "Sc", "Sc", "Sc", "Ga", "Ga", "Ga", "Ga", "Ga", "Ga", "Sc", "Sc", "Sc"], "cartesian_positions_angstrom": [[-1.694, 5.448, -13.91], [-1.729, 2.666, -13.93], [0.382, 7.88, -13.822], [2.518, 2.718, -13.763], [-0.069, 0.263, -13.48], [3.046, 5.462, -13.44], [-3.883, 5.905, -12.416], [0.482, 5.908, -12.36], [4.7, 5.109, -12.176], [-1.698, 8.193, -12.008], [2.515, 8.346, -11.933], [0.255, 3.162, -11.776], [-1.544, 3.231, -10.264], [-1.592, 5.216, -10.211], [4.771, 5.177, -10.188], [1.609, 5.211, -10.123], [-4.819, 5.205, -10.113], [1.518, 3.238, -10.088], [1.646, 8.434, -10.068], [-1.601, 8.413, -9.994], [3.213, 5.84, -9.24], [-0.04, 0.639, -9.227], [-3.188, 5.831, -9.22], [-0.009, 5.84, -9.2], [-3.239, 7.785, -9.188], [0.028, 7.784, -9.179], [-3.108, 2.605, -9.17], [-0.044, 2.593, -9.093], [3.191, 5.179, -7.362], [-3.18, 5.19, -7.356], [-0.009, 10.365, -7.35], [-0.007, 5.197, -7.346], [-3.163, 3.232, -7.355], [3.17, 3.228, -7.356], [0.013, 8.421, -7.348], [-0.016, 3.239, -7.31], [-4.786, 5.827, -6.459], [1.6, 5.83, -6.455], [4.779, 5.826, -6.447], [-1.598, 5.836, -6.441], [-1.597, 7.791, -6.44], [1.603, 7.787, -6.434], [1.597, 2.591, -6.416], [-1.6, 2.586, -6.397], [1.595, 5.196, -4.595], [1.593, 3.239, -4.598], [-1.595, 5.199, -4.59], [-1.596, 3.242, -4.59], [4.782, 5.189, -4.59], [-1.595, 8.43, -4.607], [-4.782, 5.193, -4.596], [1.598, 8.431, -4.607], [0.0, 2.599, -3.682], [0.0, 0.642, -3.682], [-3.188, 2.599, -3.682], [3.188, 5.836, -3.682], [3.188, 2.599, -3.682], [-3.188, 5.836, -3.682], [0.0, 7.792, -3.682], [0.0, 5.836, -3.682], [3.188, 5.196, -1.841], [3.188, 3.239, -1.841], [0.0, 5.196, -1.841], [0.0, 3.239, -1.841], [0.0, 0.002, -1.841], [0.0, 8.433, -1.841], [-3.188, 5.196, -1.841], [-3.188, 3.239, -1.841], [1.594, 2.599, -0.92], [-4.783, 5.836, -0.92], [-1.594, 2.599, -0.92], [4.783, 5.836, -0.92], [-1.594, 7.792, -0.92], [-1.594, 5.836, -0.92], [1.594, 7.792, -0.92], [1.594, 5.836, -0.92], [4.783, 5.196, 0.92], [-1.594, 8.433, 0.92], [1.594, 5.196, 0.92], [1.594, 3.239, 0.92], [-4.783, 5.196, 0.92], [1.594, 8.433, 0.92], [-1.594, 5.196, 0.92], [-1.594, 3.239, 0.92], [3.188, 2.599, 1.841], [-3.188, 5.836, 1.841], [0.0, 2.599, 1.841], [0.0, 0.642, 1.841], [0.0, 7.792, 1.841], [0.0, 5.836, 1.841], [-3.188, 2.599, 1.841], [3.188, 5.836, 1.841], [0.0, 0.002, 3.682], [0.0, 8.433, 3.682], [3.188, 5.196, 3.682], [3.188, 3.239, 3.682], [-3.188, 5.196, 3.682], [-3.188, 3.239, 3.682], [0.0, 5.196, 3.682], [0.0, 3.239, 3.682], [-1.594, 7.797, 4.586], [-1.597, 5.839, 4.593], [1.595, 2.596, 4.59], [-4.78, 5.834, 4.612], [1.595, 7.796, 4.593], [1.595, 5.839, 4.599], [-1.595, 2.595, 4.593], [4.782, 5.835, 4.612], [-1.603, 5.191, 6.408], [1.605, 5.195, 6.42], [-4.776, 5.197, 6.448], [4.78, 5.202, 6.45], [-1.598, 8.441, 6.426], [1.595, 3.238, 6.439], [1.597, 8.436, 6.444], [-1.598, 3.236, 6.449], [-0.008, 5.848, 7.309], [0.003, 2.583, 7.336], [-0.01, 7.809, 7.336], [-3.18, 7.796, 7.338], [0.008, 0.638, 7.374], [-3.167, 5.835, 7.375], [3.175, 5.836, 7.378], [3.181, 7.788, 7.357], [-0.026, 5.2, 9.092], [3.194, 3.253, 9.176], [-0.026, 8.454, 9.177], [0.003, 3.241, 9.198], [-3.109, 5.206, 9.206], [0.018, 10.4, 9.218], [3.144, 5.21, 9.225], [-3.198, 3.244, 9.228], [4.773, 5.847, 10.091], [1.608, 2.599, 10.09], [-4.733, 5.822, 10.124], [1.559, 7.799, 10.115], [-1.589, 2.601, 10.132], [1.514, 5.828, 10.138], [-1.61, 7.827, 10.144], [-1.517, 5.852, 10.248], [0.198, 5.592, 11.815], [-1.698, 8.571, 11.998], [-3.967, 5.593, 12.045], [4.644, 5.513, 12.137], [2.515, 3.271, 12.382], [0.412, 8.451, 12.376], [-1.802, 3.202, 12.612], [2.36, 5.209, 13.963], [-1.785, 5.193, 14.023], [-5.939, 5.193, 14.039], [-1.734, 8.043, 14.108], [2.384, 8.037, 14.23], [0.453, 2.851, 14.233], [0.347, 8.739, 16.002], [-1.777, 3.517, 15.942], [2.525, 3.554, 15.936], [0.35, 5.792, 15.926], [4.578, 5.81, 15.804], [-3.868, 5.765, 15.98], [0.364, 3.012, 17.762], [-1.773, 8.219, 17.802], [2.486, 8.182, 17.887], [-6.085, 5.326, 17.784], [-1.735, 5.303, 17.817], [2.497, 5.318, 17.811], [0.237, 8.79, 19.754], [-1.633, 3.57, 19.728], [2.477, 3.548, 19.598], [0.342, 5.892, 19.676], [4.632, 5.887, 19.712], [-3.926, 5.836, 19.574]]}, "structure_relaxed_in_r2scan": {"lattice_angstrom": [[6.377, 5.194, 0.0], [-6.377, 5.194, 0.0], [-2.159, -2.46, 35.243]], "species": ["Sc", "Ga", "Ga", "Ga", "Sc", "Sc", "Ga", "Ga", "N", "Sc", "Sc", "Sc", "N", "Ga", "Ga", "Ga", "Ga", "N", "N", "N", "N", "N", "N", "N", "Ga", "Ga", "Ga", "Ga", "Ga", "Ga", "Ga", "Ga", "N", "N", "N", "N", "N", "N", "N", "N", "Ga", "Ga", "Ga", "Ga", "Ga", "N", "Ga", "N", "Ga", "N", "Ga", "N", "Ga", "N", "Ga", "N", "Ga", "N", "Ga", "N", "Ga", "N", "Ga", "N", "Ga", "N", "Ga", "N", "Ga", "N", "Ga", "N", "Ga", "N", "Ga", "N", "Ga", "N", "Ga", "N", "Ga", "N", "Ga", "N", "Ga", "N", "Ga", "N", "Ga", "N", "Ga", "N", "Ga", "N", "Ga", "N", "Ga", "N", "Ga", "N", "Ga", "N", "Ga", "N", "Ga", "N", "Ga", "N", "Ga", "Ga", "Ga", "Ga", "N", "N", "N", "N", "N", "Ga", "Ga", "Ga", "N", "N", "N", "Ga", "Ga", "N", "N", "N", "Ga", "Ga", "Ga", "N", "N", "Ga", "N", "Ga", "Ga", "N", "Ga", "N", "Sc", "N", "Sc", "Sc", "Ga", "Ga", "Ga", "Ga", "Ga", "Ga", "Sc", "Sc", "Sc", "Ga", "Ga", "Ga", "Sc", "Sc", "Sc", "Sc", "Sc", "Sc", "Ga", "Ga", "Ga", "Ga", "Ga", "Ga", "Sc", "Sc", "Sc"], "cartesian_positions_angstrom": [[-1.686, 5.443, -13.839], [-1.709, 2.672, -13.898], [0.427, 7.84, -13.794], [2.491, 2.671, -13.76], [-0.035, 0.284, -13.499], [3.046, 5.466, -13.479], [-3.875, 5.925, -12.311], [0.512, 5.922, -12.288], [4.709, 5.122, -12.194], [-1.69, 8.223, -12.051], [2.544, 8.386, -11.919], [0.297, 3.196, -11.787], [-1.553, 3.242, -10.26], [-1.6, 5.241, -10.268], [4.772, 5.176, -10.209], [1.598, 5.226, -10.112], [-4.806, 5.22, -10.095], [1.522, 3.253, -10.065], [1.645, 8.447, -10.051], [-1.602, 8.416, -10.007], [3.216, 5.848, -9.236], [-0.045, 0.648, -9.221], [-3.178, 5.844, -9.193], [-0.019, 5.849, -9.186], [-3.231, 7.792, -9.195], [0.021, 7.79, -9.19], [-3.108, 2.614, -9.174], [-0.054, 2.603, -9.11], [3.193, 5.188, -7.375], [-3.177, 5.2, -7.361], [-0.012, 10.375, -7.364], [-0.012, 5.207, -7.356], [-3.163, 3.241, -7.343], [3.175, 3.241, -7.344], [0.008, 8.433, -7.34], [-0.019, 3.247, -7.308], [-4.789, 5.834, -6.453], [1.6, 5.837, -6.452], [4.778, 5.833, -6.441], [-1.597, 5.843, -6.427], [-1.597, 7.798, -6.443], [1.6, 7.794, -6.442], [1.596, 2.598, -6.427], [-1.6, 2.592, -6.401], [1.596, 5.198, -4.605], [1.593, 3.241, -4.593], [-1.595, 5.2, -4.595], [-1.596, 3.244, -4.581], [4.782, 5.19, -4.598], [-1.595, 8.432, -4.598], [-4.783, 5.195, -4.605], [1.598, 8.432, -4.601], [0.0, 2.599, -3.682], [0.0, 0.642, -3.682], [-3.188, 2.599, -3.682], [3.188, 5.836, -3.682], [3.188, 2.599, -3.682], [-3.188, 5.836, -3.682], [0.0, 7.792, -3.682], [0.0, 5.836, -3.682], [3.188, 5.196, -1.841], [3.188, 3.239, -1.841], [0.0, 5.196, -1.841], [0.0, 3.239, -1.841], [0.0, 0.002, -1.841], [0.0, 8.433, -1.841], [-3.188, 5.196, -1.841], [-3.188, 3.239, -1.841], [1.594, 2.599, -0.92], [-4.783, 5.836, -0.92], [-1.594, 2.599, -0.92], [4.783, 5.836, -0.92], [-1.594, 7.792, -0.92], [-1.594, 5.836, -0.92], [1.594, 7.792, -0.92], [1.594, 5.836, -0.92], [4.783, 5.196, 0.92], [-1.594, 8.433, 0.92], [1.594, 5.196, 0.92], [1.594, 3.239, 0.92], [-4.783, 5.196, 0.92], [1.594, 8.433, 0.92], [-1.594, 5.196, 0.92], [-1.594, 3.239, 0.92], [3.188, 2.599, 1.841], [-3.188, 5.836, 1.841], [0.0, 2.599, 1.841], [0.0, 0.642, 1.841], [0.0, 7.792, 1.841], [0.0, 5.836, 1.841], [-3.188, 2.599, 1.841], [3.188, 5.836, 1.841], [0.0, 0.002, 3.682], [0.0, 8.433, 3.682], [3.188, 5.196, 3.682], [3.188, 3.239, 3.682], [-3.188, 5.196, 3.682], [-3.188, 3.239, 3.682], [0.0, 5.196, 3.682], [0.0, 3.239, 3.682], [-1.595, 7.796, 4.595], [-1.596, 5.839, 4.586], [1.594, 2.596, 4.599], [-4.781, 5.834, 4.602], [1.594, 7.794, 4.6], [1.594, 5.838, 4.593], [-1.596, 2.594, 4.604], [4.782, 5.835, 4.604], [-1.605, 5.19, 6.416], [1.596, 5.194, 6.431], [-4.782, 5.195, 6.451], [4.776, 5.201, 6.458], [-1.604, 8.44, 6.422], [1.587, 3.238, 6.432], [1.591, 8.435, 6.435], [-1.603, 3.235, 6.446], [-0.015, 5.847, 7.312], [-0.002, 2.584, 7.355], [-0.013, 7.808, 7.344], [-3.19, 7.798, 7.348], [0.005, 0.64, 7.364], [-3.174, 5.838, 7.36], [3.171, 5.836, 7.366], [3.173, 7.786, 7.37], [-0.044, 5.198, 9.119], [3.182, 3.253, 9.168], [-0.03, 8.455, 9.165], [-0.006, 3.239, 9.195], [-3.125, 5.204, 9.204], [0.013, 10.399, 9.228], [3.141, 5.207, 9.232], [-3.216, 3.244, 9.213], [4.767, 5.844, 10.08], [1.596, 2.611, 10.125], [-4.737, 5.834, 10.125], [1.549, 7.804, 10.144], [-1.608, 2.601, 10.144], [1.509, 5.831, 10.122], [-1.614, 7.824, 10.134], [-1.546, 5.862, 10.234], [0.266, 5.618, 11.861], [-1.687, 8.563, 11.972], [-3.884, 5.597, 12.033], [4.688, 5.504, 12.145], [2.546, 3.288, 12.374], [0.433, 8.459, 12.365], [-1.753, 3.228, 12.506], [2.396, 5.205, 13.942], [-1.745, 5.15, 14.016], [-5.88, 5.172, 14.013], [-1.706, 8.051, 14.074], [2.482, 8.071, 14.186], [0.432, 2.894, 14.171], [0.39, 8.737, 15.958], [-1.736, 3.528, 15.945], [2.531, 3.552, 15.899], [0.387, 5.785, 15.868], [4.621, 5.798, 15.779], [-3.844, 5.776, 15.927], [0.406, 2.978, 17.731], [-1.739, 8.183, 17.739], [2.519, 8.143, 17.845], [-6.039, 5.31, 17.753], [-1.712, 5.292, 17.787], [2.525, 5.282, 17.767], [0.286, 8.788, 19.696], [-1.62, 3.566, 19.685], [2.518, 3.549, 19.58], [0.38, 5.891, 19.659], [4.64, 5.873, 19.661], [-3.888, 5.817, 19.57]]}}], "notes_on_the_results": {"notes": ["the search could add or remove atoms at the chemical potentials given, as if from a reservoir, and the interface energy includes what that gained; had the two crystals been their only source, with pure elements left over, the same cells would give 0.85 J/m², or less if those elements reacted in turn"]}, "run_times": ["structure search with the learned potential PET-MAD (171 atoms): 686 s on 16 vCPUs (Intel Xeon).", "r²SCAN relaxation in our DFT code (171 atoms): 476 s on 16 vCPUs (Intel Xeon).", "r²SCAN single point in our DFT code (171 atoms): 2,090 s on 16 vCPUs (Intel Xeon)."]}